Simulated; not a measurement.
{"reaction": "GaMe2(tBu) → GaMe2 + tBu", "what": "Loss of tBu from (tert-butyl)dimethylgallium as a radical, in the gas", "ligands": {"Me": "methyl", "tBu": "tert-butyl"}, "about": "Each species is calculated as one uncharged molecule in vacuum, in its lowest form found, whatever its form in a real solid, liquid or vapour. Molecules are chosen to fill series, and some have never been made.", "series": ["Loss of tBu from MMe2(tBu) as a radical, in the gas", "Loss of X from GaMe2X as a radical, in the gas", "Loss of tBu from Ga(tBu)Z2 as a radical, in the gas"], "method": {"program": "The DFT code, in Gaussian basis sets, with all electrons and scalar relativity (X2C).", "structures": "Shapes, conformers and spins were searched with the learned potential OrbMol-v2. The lowest few of each spin were then relaxed in PBE0-D3(BJ), which also gave the harmonic vibrations. That used x2c-TZVPPall on C and H, and the energies' basis on other atoms.", "energies": "Single points on those structures, each with a search for lower electronic states, in x2c-TZVPPall (quadruple zeta from K on) with added diffuse functions, and with no counterpoise correction. Open shells are unrestricted, and so is a singlet where that lowers it. Each species has the spin that is lowest in ωB97M-V, which is the main method. ωB97M(2) is a double hybrid.", "CCSD(T)": "On restricted Hartree–Fock orbitals, in x2c-TZVPPall, plus MP2's change on going to x2c-QZVPPall with added diffuse functions. Hf to Hg instead have cc-pwCVTZ-PP and cc-pwCVQZ-PP, with core potentials. The valence is correlated, with any shells just under it, and the rest is frozen. It isn't extrapolated to a complete basis.", "thermal_terms": "An ideal gas at 1 bar, of rigid rotors with PBE0-D3(BJ)'s unscaled harmonic vibrations. The entropy of modes under about 100 cm⁻¹ is damped by Grimme's formula. Only one conformer counts, so entropies and free energies of floppy molecules are rough. All the methods share these terms, and the spin–orbit shift.", "charges_and_bond_orders": "Intrinsic charges and spin populations come from the DFT code's own form of intrinsic atomic orbitals, and bond orders are Wiberg–Mayer indices in similar orbitals.", "spin_orbit_coupling": "Only degenerate radicals' first-order lowering is counted, from their PBE0 orbitals, or for a free atom from the DFT code's built-in PBE atom."}, "check_against_measurements": "This reaction counts as unchecked, as the check had too few cases like it. On 36 measured main-group bond enthalpies (nearly all to H, halogens or alkyls, and none of them to Ga or In), ωB97M-V is off by a mean of 10 kJ/mol (3.1%), and passes the marks that were set beforehand.", "check_of_the_search": "Of 139 random reactions that were searched again, with 2.5 times the effort and other random starts, 0 of 263 species and 2 of 32 saddles came out over 4 kJ/mol lower. The largest fall in a barrier was 41 kJ/mol (13%). The reaction enthalpies moved by a mean of 0.1 kJ/mol (0.04%). That leaves out 1 whose repeat hadn't ended.", "products_less_reactants": {"enthalpy_at_298_K_kJ_per_mol": {"ωB97M-V": 266.4, "PBE0-D3(BJ)": 249.4, "r²SCAN-D4": 236.1, "ωB97M(2)": 275.4, "CCSD(T)": 278.1}, "agreement": "The 5 values agree on its sign. They span 42 kJ/mol, or 16% of ωB97M-V's.", "its_parts_kJ_per_mol": {"ωB97M-V electronic energy": 277.2, "spin–orbit shift": 0.0, "PBE0-D3(BJ) zero-point energy": -13.1, "heating to 298 K": 2.3}, "PBE0-D3(BJ)_entropy_at_298_K_J_per_mol_K": 176, "ωB97M-V_Gibbs_energy_at_1_bar_kJ_per_mol": {"298 K": 214, "500 K": 177, "700 K": 141}, "D3(BJ)_dispersion's_part_of_PBE0's_value_kJ_per_mol": 14.2}, "the_broken_bond_in_PBE0-D3(BJ)": {"ligand": "tBu", "distances_Å": {"Ga–C": 1.995}, "bond_order": 0.79, "relaxed_force_constant_N_per_m": 203, "ligand's_intrinsic_charge_e": -0.28, "ligand's_Bader_charge_e": -0.42, "electronic_energy_to_part_the_unrelaxed_fragments_kJ_per_mol": 299, "their_relaxation_afterwards_kJ_per_mol": {"the rest": -1, "the ligand": -38}}, "ceilings_on_the_rate": {"method": "A rough ceiling, as no path was searched: the equilibrium constant, times the rate at which the two products would rejoin if every collision of hard spheres 5 Å across did so, and at most kT/h. A barrier to rejoining, a change of spin or the need to line up makes the real rate lower, perhaps by powers of ten. It's the forward rate alone, in the high-pressure limit, so a small molecule at a reactor's pressure can be far slower, and a surface far faster. The rates aren't checked against measurements, and an error of 10 kJ/mol changes one 8-fold at 300 °C. The methods share their entropies, whose error can be tenfold too, and isn't in the spread.", "200 °C": {"log10_of_the_rate_per_s": {"ωB97M-V": -10.3, "PBE0-D3(BJ)": -8.4, "r²SCAN-D4": -7.0, "ωB97M(2)": -11.3, "CCSD(T)": -11.6}, "spread_across_methods_in_powers_of_ten": 4.6, "in_ωB97M-V": {"set_by": "the products' parting", "ΔH_kJ_per_mol": 265, "log10_of_the_prefactor_of_exp(−ΔH/RT)_per_s": 18.9}}, "300 °C": {"log10_of_the_rate_per_s": {"ωB97M-V": -5.2, "PBE0-D3(BJ)": -3.6, "r²SCAN-D4": -2.4, "ωB97M(2)": -6.0, "CCSD(T)": -6.3}, "spread_across_methods_in_powers_of_ten": 3.8, "in_ωB97M-V": {"set_by": "the products' parting", "ΔH_kJ_per_mol": 264, "log10_of_the_prefactor_of_exp(−ΔH/RT)_per_s": 18.8}}, "400 °C": {"log10_of_the_rate_per_s": {"ωB97M-V": -1.6, "PBE0-D3(BJ)": -0.3, "r²SCAN-D4": 0.7, "ωB97M(2)": -2.3, "CCSD(T)": -2.5}, "spread_across_methods_in_powers_of_ten": 3.3, "in_ωB97M-V": {"set_by": "the products' parting", "ΔH_kJ_per_mol": 263, "log10_of_the_prefactor_of_exp(−ΔH/RT)_per_s": 18.8}}}, "species": [{"species": "GaMe2(tBu)", "name": "(tert-butyl)dimethylgallium", "formula": "C6H15Ga", "spin": "singlet", "starts_relaxed": {"by the learned potential": 24, "by DFT, until clearly higher": 1}, "in_PBE0-D3(BJ)": {"bonds_to_the_centre": [{"ligand": "Me", "count": 2, "distances_Å": {"Ga–C": 1.968}, "bond_order": 0.88, "relaxed_force_constant_N_per_m": 222, "ligand's_intrinsic_charge_e": -0.31}, {"ligand": "tBu", "count": 1, "distances_Å": {"Ga–C": 1.995}, "bond_order": 0.79, "relaxed_force_constant_N_per_m": 203, "ligand's_intrinsic_charge_e": -0.28}], "angles_degrees": {"C–Ga–C": [119, 120, 122]}, "centre's_charge_e": {"intrinsic": 0.89, "Bader": 1.3}, "dipole_moment_D": 0.15, "highest_filled_level_eV": -6.54, "orbital_gap_eV": 5.94, "zero_point_energy_kJ_per_mol": 502.2, "entropy_at_298_K_J_per_mol_K": 460, "strongest_harmonic_infrared_bands_[cm⁻¹,km/mol]": [[691, 47], [770, 85], [2997, 179], [3065, 47], [3097, 47]], "atoms_Å": "Ga 0.000 0.000 0.000; C -1.093 1.392 -0.860; H -2.034 1.549 -0.329; H -1.346 1.075 -1.876; H -0.568 2.346 -0.936; C -0.880 -1.549 0.831; H -1.708 -1.907 0.215; H -0.194 -2.376 1.015; H -1.306 -1.246 1.792; C 2.682 -1.051 0.488; C 1.982 0.223 0.040; C 2.476 0.626 -1.345; C 2.290 1.348 1.026; H 3.770 -0.902 0.530; H 2.497 -1.884 -0.197; H 2.359 -1.368 1.483; H 3.558 0.818 -1.326; H 2.303 -0.158 -2.088; H 1.991 1.537 -1.704; H 1.976 1.103 2.046; H 3.371 1.538 1.063; H 1.807 2.288 0.743"}}, {"species": "GaMe2", "name": "dimethylgallium", "formula": "C2H6Ga", "spin": "doublet", "⟨S²⟩_in_ωB97M-V": 0.752, "starts_relaxed": {"by the learned potential": 16, "by DFT, until clearly higher": 1}, "in_PBE0-D3(BJ)": {"bonds_to_the_centre": [{"ligand": "Me", "count": 2, "distances_Å": {"Ga–C": 1.987}, "bond_order": 0.91, "relaxed_force_constant_N_per_m": 194, "ligand's_intrinsic_charge_e": -0.29}], "angles_degrees": {"C–Ga–C": [119]}, "centre's_charge_e": {"intrinsic": 0.59, "Bader": 0.81}, "centre's_intrinsic_spin_population": 0.76, "dipole_moment_D": 0.6, "highest_filled_level_eV": -4.92, "orbital_gap_eV": 3.0, "zero_point_energy_kJ_per_mol": 183.1, "entropy_at_298_K_J_per_mol_K": 323, "strongest_harmonic_infrared_bands_[cm⁻¹,km/mol]": [[501, 15], [542, 47], [774, 46], [3034, 21], [3117, 23]], "atoms_Å": "Ga 0.000 0.000 0.000; C -1.288 1.513 0.033; H -2.284 1.221 0.361; H -0.901 2.288 0.702; H -1.352 1.936 -0.973; C 1.880 0.365 -0.533; H 2.501 -0.528 -0.547; H 2.306 1.087 0.170; H 1.880 0.819 -1.527"}}, {"species": "tBu", "name": "tert-butyl radical", "formula": "C4H9", "smiles": "C[C](C)C", "spin": "doublet", "⟨S²⟩_in_ωB97M-V": 0.754}], "run_times": ["search over shapes, conformers and spins, with the learned potential OrbMol-v2, 3 runs (9 to 22 atoms): 9 to 61 s each on 4 vCPUs (AMD EPYC).", "PBE0-D3(BJ) relaxations and vibrations, in the DFT code (22 atoms): 199 s on 8 vCPUs (AMD EPYC).", "single points in four functionals, with PBE0's charges and bond orders, in the DFT code (22 atoms): 121 s on 8 vCPUs (AMD EPYC).", "PBE0-D3(BJ) relaxations and vibrations, in the DFT code, 2 runs (9 to 13 atoms): 42 to 87 s each on 4 vCPUs (AMD EPYC).", "single points in four functionals, with PBE0's charges and bond orders, in the DFT code, 2 runs (9 to 13 atoms): 39 to 61 s each on 4 vCPUs (AMD EPYC).", "CCSD(T) in a triple-zeta basis, and MP2 in a quadruple-zeta one, in the DFT code (22 atoms): 264 s on 32 vCPUs (AMD EPYC).", "CCSD(T) in a triple-zeta basis, and MP2 in a quadruple-zeta one, in the DFT code, 2 runs (9 to 13 atoms): 42 to 83 s each on 8 vCPUs (AMD EPYC).", "PBE0-D3(BJ) single points of the two unrelaxed fragments, in the DFT code (9 atoms): 11 s on 4 vCPUs (AMD EPYC)."]}